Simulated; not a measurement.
{"material": "amorphous In₃₈Al₂₉Sn₁₇Ga₁₆ oxide", "family": "amorphous oxide semiconductors", "design": {"base": "In", "second": "Sn", "second_percent": 17, "third": "Al", "third_percent": 29, "fourth": "Ga", "fourth_percent": 16}, "nominal_atomic_percent": {"Al": 11.22, "Ga": 6.19, "In": 14.7, "O": 61.32, "Sn": 6.58}, "method": "One cell of this glass, which learned potentials quenched from the melt and DFT then relaxed. One cell's values scatter about the glass's. Springs kept the hot anions from pairing. So fast a quench leaves more disorder than a real glass has, and the composition may really crystallise or unmix. VASP then calculated the cells in r²SCAN+rVV10 at one k-point, without spin. A cell counts as relaxed if no force is over 0.15 eV/Å. A learned potential proposes how the ions follow a strain or a field, and directions in which it slides are pinned. That can leave one cell's modulus a fifth too high. The moduli are Voigt's averages, an upper bound. Neighbours are counted within 1.32 times the cation's usual distance to its three nearest anions, and their means are over the cations. The mean bond length averages each kind of bond's median. The formation energy is from the elements' crystals and molecules, whose runs had their own cutoff and k-meshes, with no correction. The electrons' responses are plain r²SCAN's. The spectrum is of independent electrons on a finer mesh, with the empty bands raised by HSE06's shift. Tauc's line is fitted where α is 30,000 to 200,000 per cm, and no gap is given where it ends well below the cells' lowest transitions. The index is at 633 nm, from ε∞ in a finite field, with that spectrum's dispersion.", "check_against_measurements": {"summary": "Against measurements on dense films and bulk glasses of oxides and oxynitrides, this method's mean error, and its root-mean-square error in a change, were: density 1% low and 5% (45 cases); Young's modulus 18% low and 21% (29 cases); index 1% high and 3% (34 cases); dielectric constant κ 3% low and 37% (76 cases); Tauc gap 13% low and 23% (31 cases, and 1 with no value). Over amorphous materials of all sorts, they were 1% high and 2% for 50 bond lengths, and 1% high and 13% for 53 coordination numbers. No formation energy or thermal conductivity was compared.", "properties": {"density": {"bar": "met", "least_change_taken_as_resolved": "12%"}, "Young's modulus": {"bar": "missed, with an error in a change of 21% (23% among films), against a bar of 11% and 64% for predicting no change", "least_change_taken_as_resolved": "26%"}, "refractive index": {"bar": "missed, with an error in a change of 4.1% among films, against a bar of 3.5% and 19% for predicting no change", "least_change_taken_as_resolved": "7%"}, "dielectric constant κ": {"bar": "missed, with an error in a change of 37% (45% among films), against a bar of 15% and 90% for predicting no change", "least_change_taken_as_resolved": "57%"}, "mean bond length": {"bar": "missed, with an error in a change of 2.7% among films, against a bar of 2% and 22% for predicting no change", "least_change_taken_as_resolved": "4%"}, "mean coordination number": {"bar": "missed, with an error in a change of 13% (15% among films), against a bar of 10% and 69% for predicting no change", "least_change_taken_as_resolved": "17%"}}}, "atoms_in_the_cell": {"Al": 12, "Ga": 6, "In": 14, "O": 62, "Sn": 7}, "density_g_per_cm3": 5.894, "youngs_modulus_gpa": 161.121, "mean_coordination": 5.487, "mean_bond_length_angstrom": 2.025, "formation_energy_ev_per_atom": -2.253, "static_dielectric_constant": 13.45, "refractive_index": 1.97, "bulk_modulus_gpa": 148.64, "shear_modulus_gpa": 61.061, "electronic_dielectric_constant": 3.738, "hse06_gap_between_levels_at_gamma_ev": 2.68, "failures": [], "structure_from_the_learned_potential": {"cubic_cell_side_angstrom": 10.569, "positions_angstrom": {"Al": [[8.282, 6.099, 0.588], [0.154, 8.901, 7.003], [7.566, 1.773, 3.499], [0.451, 3.713, 8.119], [7.944, 0.195, 5.877], [5.145, 3.696, 0.484], [4.308, 2.151, 2.755], [7.603, 8.915, 3.116], [3.988, 1.258, 10.518], [3.622, 4.487, 8.651], [3.308, 7.71, 7.337], [8.593, 8.423, 9.586]], "Ga": [[8.588, 3.549, 6.015], [8.452, 2.974, 0.705], [5.501, 7.704, 1.67], [1.064, 6.482, 9.009], [9.415, 6.727, 4.641], [3.412, 6.465, 0.174]], "In": [[9.807, 0.986, 8.617], [5.234, 10.356, 4.564], [0.268, 7.861, 1.764], [8.582, 6.079, 7.631], [1.69, 3.21, 0.399], [6.898, 0.152, 0.225], [5.749, 6.853, 8.953], [0.116, 1.219, 5.166], [2.633, 0.498, 7.151], [1.815, 3.912, 5.502], [1.925, 7.956, 4.814], [6.657, 4.823, 3.25], [6.694, 2.784, 8.629], [5.158, 2.973, 5.735]], "O": [[1.91, 8.553, 2.849], [6.911, 6.292, 1.74], [6.914, 3.957, 5.166], [0.907, 10.056, 0.823], [3.572, 3.388, 4.307], [9.305, 5.311, 5.772], [6.823, 9.05, 1.481], [0.144, 3.378, 4.358], [10.351, 5.296, 8.561], [3.673, 0.565, 3.556], [7.466, 10.446, 4.103], [7.915, 4.081, 7.684], [3.937, 6.248, 7.99], [2.097, 4.158, 7.551], [10.482, 7.916, 5.45], [9.557, 10.388, 6.531], [1.89, 1.875, 5.901], [5.13, 5.802, 4.29], [8.159, 3.437, 2.783], [0.744, 10.024, 8.428], [9.312, 9.132, 2.586], [3.722, 3.057, 10.086], [8.264, 1.845, 9.745], [6.615, 6.76, 7.011], [5.807, 1.888, 3.871], [4.802, 3.984, 2.215], [3.542, 10.129, 0.712], [7.975, 1.157, 1.827], [4.73, 7.799, 10.517], [8.557, 1.807, 5.02], [3.934, 8.024, 5.719], [5.484, 0.926, 9.401], [9.319, 4.692, 0.829], [2.75, 1.876, 1.64], [7.154, 1.058, 7.236], [7.693, 6.602, 9.563], [10.257, 2.388, 1.378], [6.84, 3.726, 0.067], [1.585, 9.694, 5.974], [0.555, 2.553, 9.398], [9.48, 8.027, 8.084], [10.089, 6.207, 2.998], [6.89, 9.107, 9.086], [1.571, 7.582, 7.594], [4.611, 0.79, 6.406], [0.522, 0.531, 3.235], [7.751, 7.466, 4.272], [4.896, 3.535, 7.702], [2.159, 5.841, 4.646], [6.456, 9.373, 6.118], [5.251, 1.747, 1.187], [4.793, 5.206, 10.088], [3.818, 6.663, 1.978], [2.794, 0.848, 9.202], [9.463, 7.425, 0.331], [10.077, 2.685, 7.002], [2.234, 5.229, 9.874], [5.602, 8.506, 3.541], [9.019, 10.077, 10.32], [1.692, 4.555, 2.058], [3.84, 9.182, 8.203], [1.773, 7.664, 10.387]], "Sn": [[9.805, 0.299, 1.623], [3.412, 5.181, 3.232], [2.219, 9.589, 9.809], [5.724, 10.228, 7.837], [5.883, 7.388, 5.289], [2.273, 10.519, 2.327], [10.283, 4.191, 2.616]]}}, "structure_relaxed_by_dft": {"cubic_cell_side_angstrom": 10.554, "positions_angstrom": {"Al": [[8.275, 6.088, 0.578], [0.147, 8.89, 6.993], [7.556, 1.77, 3.495], [0.44, 3.699, 8.114], [7.932, 0.189, 5.863], [5.142, 3.7, 0.488], [4.309, 2.162, 2.758], [7.593, 8.896, 3.107], [3.981, 1.264, 10.516], [3.609, 4.476, 8.64], [3.299, 7.7, 7.323], [8.581, 8.409, 9.574]], "Ga": [[8.574, 3.528, 6.006], [8.439, 2.968, 0.709], [5.489, 7.698, 1.665], [1.047, 6.476, 8.989], [9.399, 6.714, 4.631], [3.399, 6.456, 0.176]], "In": [[9.79, 0.968, 8.614], [5.218, 10.336, 4.562], [0.275, 7.84, 1.757], [8.563, 6.069, 7.616], [1.69, 3.208, 0.393], [6.888, 0.16, 0.226], [5.735, 6.849, 8.939], [0.129, 1.198, 5.163], [2.622, 0.507, 7.147], [1.806, 3.909, 5.497], [1.915, 7.956, 4.804], [6.671, 4.841, 3.258], [6.675, 2.783, 8.619], [5.147, 2.957, 5.727]], "O": [[1.914, 8.544, 2.839], [6.91, 6.291, 1.733], [6.902, 3.926, 5.147], [0.917, 10.053, 0.813], [3.569, 3.376, 4.292], [9.295, 5.292, 5.761], [6.822, 9.042, 1.472], [0.143, 3.367, 4.349], [10.32, 5.277, 8.548], [3.671, 0.569, 3.546], [7.455, 10.422, 4.097], [7.904, 4.073, 7.681], [3.911, 6.237, 7.987], [2.088, 4.144, 7.551], [10.46, 7.911, 5.439], [9.535, 10.362, 6.542], [1.901, 1.883, 5.885], [5.118, 5.79, 4.294], [8.15, 3.432, 2.775], [0.75, 10.002, 8.418], [9.303, 9.114, 2.581], [3.724, 3.061, 10.07], [8.241, 1.834, 9.73], [6.592, 6.732, 7.0], [5.798, 1.874, 3.866], [4.799, 3.989, 2.215], [3.555, 10.114, 0.716], [7.967, 1.151, 1.83], [4.717, 7.801, 10.49], [8.553, 1.791, 5.008], [3.924, 8.025, 5.708], [5.469, 0.929, 9.389], [9.317, 4.687, 0.823], [2.759, 1.872, 1.624], [7.128, 1.07, 7.205], [7.677, 6.608, 9.55], [10.253, 2.38, 1.378], [6.833, 3.736, 0.062], [1.566, 9.702, 5.955], [0.538, 2.537, 9.393], [9.473, 8.008, 8.075], [10.076, 6.193, 2.986], [6.884, 9.103, 9.074], [1.561, 7.578, 7.569], [4.596, 0.781, 6.398], [0.522, 0.532, 3.229], [7.727, 7.438, 4.255], [4.879, 3.53, 7.686], [2.156, 5.839, 4.652], [6.453, 9.35, 6.118], [5.257, 1.76, 1.184], [4.787, 5.207, 10.076], [3.815, 6.656, 1.981], [2.788, 0.859, 9.202], [9.463, 7.408, 0.32], [10.068, 2.668, 6.991], [2.214, 5.21, 9.864], [5.592, 8.496, 3.53], [9.019, 10.056, 10.305], [1.703, 4.552, 2.061], [3.836, 9.167, 8.193], [1.776, 7.655, 10.37]], "Sn": [[9.798, 0.297, 1.619], [3.41, 5.177, 3.236], [2.226, 9.576, 9.798], [5.712, 10.216, 7.827], [5.868, 7.378, 5.281], [2.273, 10.508, 2.323], [10.281, 4.178, 2.61]]}}, "run_times": ["melt and quench on the learned potential PET-MAD-S 1.6 (with VASP's single points, to correct its pressure), 6 runs (98 to 101 atoms): 2,648 to 4,648 s each on 16 vCPUs (AMD EPYC).", "r²SCAN+rVV10 relaxation in VASP, 6 runs (98 to 101 atoms): 680 to 4,063 s each on 16 vCPUs (AMD EPYC, Intel Xeon).", "r²SCAN response to a field in VASP, 4 runs (98 to 101 atoms): 2,141 to 3,274 s each on 16 vCPUs (AMD EPYC).", "r²SCAN+rVV10 force constants in VASP, 4 runs (98 to 101 atoms): 1,571 to 1,778 s each on 16 vCPUs (AMD EPYC).", "r²SCAN+rVV10 elastic constants in VASP, 6 runs (98 to 101 atoms): 1,661 to 3,698 s each on 16 vCPUs (AMD EPYC, Intel Xeon).", "HSE06 levels in VASP, 4 runs (98 to 101 atoms): 292 to 411 s each on 16 vCPUs (AMD EPYC, Intel Xeon).", "r²SCAN optical spectrum in VASP, 4 runs (98 to 101 atoms): 1,092 to 1,837 s each on 16 vCPUs (AMD EPYC, Intel Xeon)."]}